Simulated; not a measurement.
{"formula": "V2ZnAl", "space_group": "P4/mmm", "property": "magnetic ground state among collinear orders", "method": {"name": "r²SCAN", "program": "dft", "known_error": "On metals of V to Ni other than oxides and halides in our tests, it told rightly whether a magnet has a net moment or is an antiferromagnet in 82 of 96, made strong magnets' net moments 14% too large on average, and gave moments to 13 of 22 that have no magnetic order. Its competing phases and elements may have used any of our builds. Put on one zero, their energies agreed within 0.13 meV per atom in nine of ten, but about one magnetic run in fifty ended in another state."}, "notes": ["The moments are spins alone, and a site's is that within a sphere whose radius is about 0.4 of its atom's shortest bond.", "Plain r²SCAN's moments in the antiferromagnetic metals that we tested were about right where the measured ones are large, but 1 to 2 μB too high where those are about 2 μB or less. Plain r²SCAN also gives moments, small or large, to many metals that have no magnetic order.", "r²SCAN's large moments on V made several metals' volumes over 5% too large in our tests."], "caution": "Some of these results are doubtful; see the notes after them.", "values": {"magnetic_order": "antiferromagnetic", "kind_of_order_is_decided_in_this_method": true, "net_moment_μB_per_formula_unit": 0.0, "site_moments_μB": {"V": [1.67, -1.67]}, "list_of_orders": [{"order": "the ground state's order (spins opposed in all of the V–V pairs at 2.67 Å, all at 3.97 Å and all at 4.05 Å)", "energy_meV_per_magnetic_atom": -177}, {"order": "spins opposed in all of the V–V pairs at 2.67 Å, none at 3.97 Å and none at 4.05 Å", "energy_meV_per_magnetic_atom": -45}, {"order": "spins opposed in half of the V–V pairs at 2.67 Å, all at 3.97 Å and none at 4.05 Å (0.8 μB on V)", "energy_meV_per_magnetic_atom": -10.8}, {"order": "spins opposed in none of the V–V pairs at 2.67 Å, none at 3.97 Å and all at 4.05 Å (0.2 μB on V)", "energy_meV_per_magnetic_atom": -3.0}, {"order": "no moments", "energy_meV_per_magnetic_atom": 0}]}, "structure": {"cell": {"a": 2.666, "c": 8.027}, "sites": [["V", "2g", 0, 0, 0.2525], ["Zn", "1c", 0.5, 0.5, 0], ["Al", "1d", 0.5, 0.5, 0.5]], "relaxed_in": "r²SCAN", "starting_structure": "a calculated one from the Alexandria database"}, "ground_state": {"method": "r²SCAN", "program": "dft", "energy_above_hull_meV_per_atom": 0}, "notes_on_the_results": {"notes": ["By their coarse meshes of k-points, the list's energies can be several meV off.", "Spins are opposed in all of the V–V pairs at 2.67 Å and in none at 3.77 Å. The spins form alternating (112) layers, 1.7 Å apart.", "This is the lowest state found from 20 collinear starts. The list's distances and energies, per V, are from rougher runs with fewer k-points, on one structure close to the final one. With the two compared states relaxed and with the full k-points, this state lies 146 meV per V below the state without moments."]}}